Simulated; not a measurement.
{"formula": "BaNpTcO6", "space_group": "P312", "property": "magnetic ground state among collinear orders", "method": {"name": "r²SCAN", "program": "dft", "known_error": "On compounds of Ce, Yb and the actinides in our tests, it told rightly whether a magnet has a net moment or is an antiferromagnet in 29 of 41, and gave moments to 30 of 43 that have no magnetic order."}, "notes": ["The moments are spins alone, and a site's is that within a sphere whose radius is about 0.4 of its atom's shortest bond. That holds only a third to three quarters of a 4d or 5d ion's spin.", "The values with spin–orbit coupling rest on a further run, with no atom moved and the spins started along c. All the others leave it out. A small change in an actinide's spin doesn't show that the coupling matters little.", "A partly filled 5f shell has several states in r²SCAN, and a calculation can end in one that is up to 0.1 eV per atom above the lowest, with another gap and another ranking of the magnetic orders.", "The moments on neptunium are the spins alone, without the orbital moment, which opposes the spin and is usually as large or larger. The real moments on neptunium, and their order, may be quite different, or they may vanish.", "r²SCAN puts the filled 5f levels of neptunium too high and the empty ones too low, so the real gap may be much wider than r²SCAN's, as it was by 1.5 to 2 eV in our tests of three dioxides.", "With spin–orbit coupling a gap in r²SCAN is usually too narrow, so it needn't be nearer the real one than the gap without."], "caution": "Some of these results are doubtful; see the notes after them.", "values": {"magnetic_order": "antiferromagnetic", "kind_of_order_is_decided_in_this_method": true, "net_moment_μB_per_formula_unit": 0.0, "site_moments_μB": {"Np": [1.26, -1.26], "Tc": [1.57, -1.57]}, "with_spin_orbit": {"sizes_of_spin_moments_μB": {"Np": 1.16, "Tc": 1.58}}, "without_it_on_the_same_k_points": {"sizes_of_spin_moments_μB": {"Np": 1.26, "Tc": 1.57}}, "list_of_orders": [{"order": "the ground state's order (spins opposed in none of the Np–Tc pairs at 3.14 Å, all of the Np–Np pairs at 5.77 Å and none of the Np–Tc pairs at 6.29 Å)", "energy_meV_per_magnetic_atom": -0.5}, {"order": "parallel spins", "energy_meV_per_magnetic_atom": 0}, {"order": "spins opposed in 1/3 of the Np–Tc pairs at 3.14 Å, none of the Np–Np pairs at 5.77 Å and all of the Np–Tc pairs at 6.29 Å", "energy_meV_per_magnetic_atom": 21}, {"order": "spins opposed in all of the Np–Tc pairs at 3.14 Å, all of the Np–Np pairs at 5.77 Å and all of the Np–Tc pairs at 6.29 Å (0.8 μB on Np)", "energy_meV_per_magnetic_atom": 69}, {"order": "Np opposed to Tc (spins opposed in all of the Np–Tc pairs at 3.14 Å, none of the Np–Np pairs at 5.77 Å and all of the Np–Tc pairs at 6.29 Å) (0.8 μB on Np)", "energy_meV_per_magnetic_atom": 69}]}, "structure": {"cell": {"a": 5.443, "c": 5.77}, "sites": [["Ba", "1a", 0, 0, 0], ["Np", "1d", "1/3", "2/3", 0.5], ["Tc", "1f", "2/3", "1/3", 0.5], ["O", "6l", 0.3761, 0.0095, 0.3086]], "relaxed_in": "r²SCAN", "starting_structure": "a calculated one from the Alexandria database"}, "ground_state": {"method": "r²SCAN", "program": "dft", "energy_above_hull_meV_per_atom": 53}, "notes_on_the_results": {"notes": ["By their coarse meshes of k-points, the list's energies can be several meV off.", "Spins are parallel out to 5.44 Å, and opposed in all of the Np–Np pairs at 5.77 Å and in all of the Tc–Tc pairs at 5.77 Å. The spins form alternating (001) layers, 5.8 Å apart.", "This is the lowest state found from ten collinear starts. The list's distances and energies, per Np or Tc atom, are from rougher runs with fewer k-points, on the structure relaxed from parallel spins. With the full k-points, and relaxed only where that promised a gain, this state lies 0.5 meV per Np or Tc atom below parallel spins. Relaxing this order promised next to no gain, so its structure is the one to which the parallel start relaxed. The list leaves out further states, from +21 up."]}}